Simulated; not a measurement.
{"formula": "CaY3Ru", "space_group": "P2_1/m", "property": "plasma frequency and Fermi velocity", "method": {"name": "r²SCAN", "program": "The DFT code and BoltzTraP2 26.3.1", "known_error": "In our tests on 28 metals, its plasma frequencies missed the measured ones by 13% in the median and were mostly too high, most of all in the magnets Fe and FeSn, at 1.7 and 2.6 times the measured."}, "notes": ["BoltzTraP2 interpolated the bands from 1435 irreducible k-points. The sums over the Fermi surface are at 300 K, without spin–orbit coupling. The plasma frequency is Drude's, unscreened. All electrons are taken to have one mean free path λ, which isn't calculated. Correlations that make electrons heavier are left out.", "These are the figures of the magnetic order that is given, and can change much with that order."], "caution": "The crystal's structure or ground state is in some doubt; see the notes after the results.", "values": {"plasma_frequency_eV": 1.92, "rms_fermi_velocity_1e5_m_per_s": 2.01, "resistivity_times_mean_free_path_1e-16_ohm_m2": 29.4, "lowest_plasma_frequency_eV": 1.67, "highest_plasma_frequency_eV": 2.28, "resistivity_times_mean_free_path_along_best_axis_1e-16_ohm_m2": 22.1, "resistivity_times_mean_free_path_along_worst_axis_1e-16_ohm_m2": 36.5, "spin_polarisation_of_current_percent": 15}, "structure": {"cell": {"a": 9.043, "b": 3.727, "c": 9.25, "beta": 104.97}, "sites": [["Ca", "2e", 0.0243, 0.25, 0.1849], ["Y", "2e", 0.1981, 0.25, 0.5826], ["Y", "2e", 0.3394, 0.25, 0.9756], ["Y", "2e", 0.5964, 0.25, 0.6687], ["Ru", "2e", 0.5957, 0.25, 0.2384]], "relaxed_in": "r²SCAN", "starting_structure": "a calculated one from the Open Quantum Materials Database"}, "ground_state": {"method": "r²SCAN", "program": "dft", "energy_above_hull_meV_per_atom": 64, "magnetic_order": "ferromagnetic", "kind_of_order_is_decided_in_this_method": false}, "notes_on_the_results": {"notes": ["The plasma frequency is 2.28 eV at 2° from [10−1], 1.74 along b and 1.67 along [101], with a root mean square of 1.92.", "The resistivity times λ is 22.1 × 10⁻¹⁶ Ω m² at 5° from [10−1], 34.1 along b and 36.5 at 6° from [101], with a harmonic mean of 29.4.", "The mean plasma frequency is 1.45 eV for the majority spin and 1.25 eV for the minority spin, which add in squares. In these sums the two spins have 0.58 and 0.47 states per eV and atom, with root-mean-square velocities of 2.04 and 1.96 × 10⁵ m/s. With one relaxation time, the current's spin polarisation is 15%, in favour of the majority spin.", "The remaining notes are on the crystal's structure and ground state.", "The magnetic order is undecided, since a rougher run with opposed spins, which are slight within the atomic spheres, ended near or below parallel spins and wasn't followed up. DFT often gives a metal weak moments that the real one lacks, so this one's may not be real."]}, "run_times": {"this_property": ["r²SCAN single point with band energies, 8 runs (10 atoms, 330 k-points, spin-polarised): from 55 s (bands at 198 k-points) to 99 s (bands at 717 k-points) on 16 vCPUs (AMD EPYC), summing to 10 min.", "BoltzTraP2, band interpolation and Boltzmann transport, 4 runs (10 atoms, 20 bands): from 3 s (80 irreducible k-points) to 11 s (1,435 irreducible k-points) on 4 vCPUs (Intel Xeon), summing to 22 s.", "Together these used 2.8 vCPU-hours."]}}